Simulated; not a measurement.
{"reaction": "SnH2Br2 → SnHBr2 + H", "what": "Loss of H from dibromodihydridotin as a radical, in the gas", "about": "Each species is calculated as one uncharged molecule in vacuum, in its lowest form found, whatever its form in a real solid, liquid or vapour. Molecules are chosen to fill series, and some have never been made.", "series": ["Loss of H from MH2Br2 as a radical, in the gas", "Loss of H from SnH2Z2 as a radical, in the gas", "Loss of H from SnHₙBr₄₋ₙ as a radical, in the gas"], "method": {"program": "The DFT code, in Gaussian basis sets, with all electrons and scalar relativity (X2C).", "structures": "Shapes, conformers and spins were searched with the learned potential OrbMol-v2. The lowest few of each spin were then relaxed in PBE0-D3(BJ), which also gave the harmonic vibrations. That used x2c-TZVPPall on C and H, and the energies' basis on other atoms.", "energies": "Single points on those structures, each with a search for lower electronic states, in x2c-TZVPPall (quadruple zeta from K on) with added diffuse functions, and with no counterpoise correction. Open shells are unrestricted, and so is a singlet where that lowers it. Each species has the spin that is lowest in ωB97M-V, which is the main method. ωB97M(2) is a double hybrid.", "CCSD(T)": "On restricted Hartree–Fock orbitals, in x2c-TZVPPall, plus MP2's change on going to x2c-QZVPPall with added diffuse functions. Hf to Hg instead have cc-pwCVTZ-PP and cc-pwCVQZ-PP, with core potentials. The valence is correlated, with any shells just under it, and the rest is frozen. It isn't extrapolated to a complete basis.", "thermal_terms": "An ideal gas at 1 bar, of rigid rotors with PBE0-D3(BJ)'s unscaled harmonic vibrations. The entropy of modes under about 100 cm⁻¹ is damped by Grimme's formula. Only one conformer counts, so entropies and free energies of floppy molecules are rough. All the methods share these terms, and the spin–orbit shift.", "charges_and_bond_orders": "Intrinsic charges and spin populations come from the DFT code's own form of intrinsic atomic orbitals, and bond orders are Wiberg–Mayer indices in similar orbitals.", "spin_orbit_coupling": "Its shift is that of self-consistent two-component PBE0, in a triple-zeta basis with spin–orbit core potentials on heavy atoms. A light degenerate radical has its first-order lowering instead, and a free F, Cl or Br atom has its hydride's shift plus that lowering (an atom's from the DFT code's built-in PBE atom)."}, "check_against_measurements": "On 36 measured main-group bond enthalpies (nearly all to H, halogens or alkyls, and none of them to Ga or In), ωB97M-V is off by a mean of 10 kJ/mol (3.1%), and passes the marks that were set beforehand. Its changes between like molecules are 18% off, and 40 of the 40 clear ones have the right sign. The other methods' mean errors are PBE0-D3(BJ) 4.7% on 39, r²SCAN-D4 5.4% on 39, ωB97M(2) 3.3%, CCSD(T) 3.3% on 38. Cases that the two ωB97M functionals were probably fitted to don't count for those.", "check_of_the_search": "Of 139 random reactions that were searched again, with 2.5 times the effort and other random starts, 0 of 263 species and 2 of 32 saddles came out over 4 kJ/mol lower. The largest fall in a barrier was 41 kJ/mol (13%). The reaction enthalpies moved by a mean of 0.1 kJ/mol (0.04%). That leaves out 1 whose repeat hadn't ended.", "products_less_reactants": {"enthalpy_at_298_K_kJ_per_mol": {"ωB97M-V": 295.3, "PBE0-D3(BJ)": 281.2, "r²SCAN-D4": 279.4, "ωB97M(2)": 299.2, "CCSD(T)": 299.5}, "agreement": "The 5 values agree on its sign. They span 20 kJ/mol, or 7% of ωB97M-V's.", "its_parts_kJ_per_mol": {"ωB97M-V electronic energy": 311.0, "spin–orbit shift": -0.6, "PBE0-D3(BJ) zero-point energy": -20.6, "heating to 298 K": 5.5}, "PBE0-D3(BJ)_entropy_at_298_K_J_per_mol_K": 123, "ωB97M-V_Gibbs_energy_at_1_bar_kJ_per_mol": {"298 K": 259, "500 K": 233, "700 K": 207}, "D3(BJ)_dispersion's_part_of_PBE0's_value_kJ_per_mol": 1.5}, "the_broken_bond_in_PBE0-D3(BJ)": {"ligand": "H", "distances_Å": {"Sn–H": 1.699}, "bond_order": 0.9, "relaxed_force_constant_N_per_m": 228, "ligand's_intrinsic_charge_e": -0.12, "ligand's_Bader_charge_e": -0.29, "electronic_energy_to_part_the_unrelaxed_fragments_kJ_per_mol": 297, "their_relaxation_afterwards_kJ_per_mol": {"the rest": -2, "the ligand": 0}}, "ceilings_on_the_rate": {"method": "A rough ceiling, as no path was searched: the equilibrium constant, times the rate at which the two products would rejoin if every collision of hard spheres 5 Å across did so, and at most kT/h. A barrier to rejoining, a change of spin or the need to line up makes the real rate lower, perhaps by powers of ten. It's the forward rate alone, in the high-pressure limit, so a small molecule at a reactor's pressure can be far slower, and a surface far faster. The rates aren't checked against measurements, and an error of 10 kJ/mol changes one 8-fold at 300 °C. The methods share their entropies, whose error can be tenfold too, and isn't in the spread.", "200 °C": {"log10_of_the_rate_per_s": {"ωB97M-V": -15.5, "PBE0-D3(BJ)": -14.0, "r²SCAN-D4": -13.8, "ωB97M(2)": -16.0, "CCSD(T)": -16.0}, "spread_across_methods_in_powers_of_ten": 2.2, "in_ωB97M-V": {"set_by": "the products' parting", "ΔH_kJ_per_mol": 297, "log10_of_the_prefactor_of_exp(−ΔH/RT)_per_s": 17.3}}, "300 °C": {"log10_of_the_rate_per_s": {"ωB97M-V": -9.9, "PBE0-D3(BJ)": -8.6, "r²SCAN-D4": -8.4, "ωB97M(2)": -10.2, "CCSD(T)": -10.2}, "spread_across_methods_in_powers_of_ten": 1.8, "in_ωB97M-V": {"set_by": "the products' parting", "ΔH_kJ_per_mol": 298, "log10_of_the_prefactor_of_exp(−ΔH/RT)_per_s": 17.3}}, "400 °C": {"log10_of_the_rate_per_s": {"ωB97M-V": -5.9, "PBE0-D3(BJ)": -4.8, "r²SCAN-D4": -4.6, "ωB97M(2)": -6.2, "CCSD(T)": -6.2}, "spread_across_methods_in_powers_of_ten": 1.6, "in_ωB97M-V": {"set_by": "the products' parting", "ΔH_kJ_per_mol": 298, "log10_of_the_prefactor_of_exp(−ΔH/RT)_per_s": 17.3}}}, "species": [{"species": "SnH2Br2", "name": "dibromodihydridotin", "formula": "H2Br2Sn", "spin": "singlet", "starts_relaxed": {"by the learned potential": 16, "by DFT, until clearly higher": 3}, "in_PBE0-D3(BJ)": {"bonds_to_the_centre": [{"ligand": "H", "count": 2, "distances_Å": {"Sn–H": 1.699}, "bond_order": 0.9, "relaxed_force_constant_N_per_m": 228, "ligand's_intrinsic_charge_e": -0.12}, {"ligand": "Br", "count": 2, "distances_Å": {"Sn–Br": 2.466}, "bond_order": 0.89, "relaxed_force_constant_N_per_m": 194, "ligand's_intrinsic_charge_e": -0.32}], "angles_degrees": {"Br–Sn–Br": [107], "Br–Sn–H": [108], "H–Sn–H": [117]}, "centre's_charge_e": {"intrinsic": 0.88, "Bader": 1.6}, "dipole_moment_D": 2.19, "highest_filled_level_eV": -8.44, "orbital_gap_eV": 6.66, "zero_point_energy_kJ_per_mol": 40.3, "entropy_at_298_K_J_per_mol_K": 335, "strongest_harmonic_infrared_bands_[cm⁻¹,km/mol]": [[269, 48], [620, 159], [669, 104], [1968, 69], [1982, 97]], "atoms_Å": "Sn 0.000 0.000 0.000; H -1.623 -0.501 -0.043; H 0.577 0.640 1.464; Br 0.316 1.705 -1.753; Br 1.410 -1.935 -0.592"}}, {"species": "SnHBr2", "name": "dibromohydridotin", "formula": "HBr2Sn", "spin": "doublet", "⟨S²⟩_in_ωB97M-V": 0.755, "starts_relaxed": {"by the learned potential": 16, "by DFT, until clearly higher": 3}, "in_PBE0-D3(BJ)": {"bonds_to_the_centre": [{"ligand": "H", "count": 1, "distances_Å": {"Sn–H": 1.738}, "bond_order": 0.88, "relaxed_force_constant_N_per_m": 185, "ligand's_intrinsic_charge_e": -0.11}, {"ligand": "Br", "count": 2, "distances_Å": {"Sn–Br": 2.487}, "bond_order": 0.96, "relaxed_force_constant_N_per_m": 176, "ligand's_intrinsic_charge_e": -0.29}], "angles_degrees": {"Br–Sn–Br": [107], "Br–Sn–H": [107]}, "centre's_charge_e": {"intrinsic": 0.7, "Bader": 1.26}, "centre's_intrinsic_spin_population": 0.64, "dipole_moment_D": 2.18, "highest_filled_level_eV": -6.98, "orbital_gap_eV": 2.68, "zero_point_energy_kJ_per_mol": 19.6, "entropy_at_298_K_J_per_mol_K": 344, "strongest_harmonic_infrared_bands_[cm⁻¹,km/mol]": [[242, 13], [258, 46], [452, 13], [491, 42], [1771, 100]], "atoms_Å": "Sn 0.000 0.000 0.000; H -1.089 0.952 0.963; Br 0.115 1.087 -2.234; Br 2.247 0.213 1.044"}}, {"species": "H", "name": "hydrogen atom", "formula": "H", "smiles": "[H]", "spin": "doublet", "⟨S²⟩_in_ωB97M-V": 0.75}], "run_times": ["search over shapes, conformers and spins, with the learned potential OrbMol-v2, 2 runs (4 to 5 atoms): 16 to 18 s each on 4 vCPUs (AMD EPYC).", "PBE0-D3(BJ) relaxations and vibrations, in the DFT code, 3 runs (1 to 5 atoms): 4 to 400 s each on 4 vCPUs (AMD EPYC, Intel Xeon).", "single points in four functionals, with PBE0's charges and bond orders, in the DFT code, 3 runs (1 to 5 atoms): 7 to 79 s each on 4 vCPUs (AMD EPYC, Intel Xeon).", "PBE0 single points without and with spin–orbit coupling, in the DFT code, 3 runs (1 to 5 atoms): 3 to 31 s each on 4 vCPUs (AMD EPYC).", "CCSD(T) in a triple-zeta basis, and MP2 in a quadruple-zeta one, in the DFT code, 2 runs (4 to 5 atoms): 35 to 67 s each on 8 vCPUs (AMD EPYC).", "CCSD(T) in a triple-zeta basis, and MP2 in a quadruple-zeta one, in the DFT code (1 atoms): 2 s on 4 vCPUs (AMD EPYC).", "PBE0-D3(BJ) single points of the two unrelaxed fragments, in the DFT code (4 atoms): 10 s on 4 vCPUs (AMD EPYC)."]}